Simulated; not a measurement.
{"formula": "AlP", "space_group": "F-43m", "property": "a dopant's or impurity's charge states, levels and formation energy", "of": {"defect": "Au on Al's site"}, "series": ["Guests on Al's site in AlP (F-43m)", "Au on Al's site in different crystals"], "results": {"r²SCAN": {"method": {"name": "r²SCAN supercell at one k-point, searched from several starting structures in PBEsol, corrected for its size, and set against HSE06's band edges, with the energies of the states that are stable or nearly so from a larger supercell of 128 atoms", "program": "VASP 6.6.1 for the supercells and the alignment of the band edges, and our DFT code for the host's permittivities, gap in HSE06 and competing phases, with our own scripts for the search, the relaxations and the size correction", "known_error": "As it's run here, against 33 measured levels of 4d and 5d metals on a site (21 in Si or Ge), this method was 0.18 eV off on average, or 14% of the gap (35% at worst), and mostly too high, where guessing mid-gap is 26% off. Any that it didn't find in the gap (5) count as at its edge. That passed our mark. The tests of the method as it's run here weren't blind: the calculation, and our rules for which values count, were refined after results on those cases had been seen, though nothing was fitted to them. Formation energies were checked only for 8 interstitial 3d metals in Si, and were 0.43 eV (16%) from measured ones on average, and mostly too low.", "formation_energies": "They are VASP's, all raised by 0.02 eV, which is our DFT code's difference from it on single points at a charge of −1, each with its own elements. That is because VASP's PAW files here are lighter."}, "values": {"host_band_gap_in_HSE06_eV": 2.28, "stable_charges": [1, 0, -1, -2], "further_charges_may_be_stable": true, "transition_levels": [{"charges": "+1/0", "above_valence_band_eV": null, "below_conduction_band_eV": null}, {"charges": "0/-1", "above_valence_band_eV": 1.13, "below_conduction_band_eV": 1.16}, {"charges": "-1/-2", "above_valence_band_eV": 1.73, "below_conduction_band_eV": 0.55}], "formation_energy_with_fermi_level_at_valence_band_top_eV": {"+1": null, "0": 2.03, "-1": 3.16, "-2": 4.89}, "formation_energy_with_fermi_level_in_mid_gap_eV": 2.02, "growth_for_these_energies": {"favours_the_defect": "most", "chemical_potentials_from_elements_at_0_K_eV": {"Au": -0.12, "Al": -1.29}, "in_equilibrium_with": ["solid AuP from Alexandria"]}, "unpaired_electrons": {"+1": 1, "0": null, "-1": 1, "-2": 0}, "capture_of_a_carrier": {"charge_before": 0, "captures": "electron", "zero_phonon_line_eV": 1.16, "relaxation_energy_eV": 0.21, "mean_phonon_energy_meV": 40, "huang_rhys_factor": 5.3, "classical_barrier_to_nonradiative_capture_eV": 1.03, "emission_peak_if_radiative_eV": 0.94, "emission_width_at_300_K_eV": 0.27}}, "bader_charges": {"method": "Bader's partition of r²SCAN's density in our DFT code, on VASP's structures and spins, in units of e. They are usually much smaller than formal charges.", "by_the_cell's_charge": {"+1": {"guest": -0.13, "atom_that_it_replaces": 2.21, "nearest_neighbours": [{"element": "P", "count": 4, "mean_charge": -1.55, "in_the_perfect_crystal": -2.21}]}, "0": {"guest": -0.14, "atom_that_it_replaces": 2.21, "nearest_neighbours": [{"element": "P", "count": 4, "mean_charge": -1.66, "in_the_perfect_crystal": -2.21}]}, "−1": {"guest": -0.2, "atom_that_it_replaces": 2.21, "nearest_neighbours": [{"element": "P", "count": 4, "mean_charge": -1.78, "in_the_perfect_crystal": -2.21}]}, "−2": {"guest": -0.26, "atom_that_it_replaces": 2.21, "nearest_neighbours": [{"element": "P", "count": 4, "mean_charge": -1.91, "in_the_perfect_crystal": -2.21}]}}}, "second_code": {"method": "Our DFT code repeated the stable states in r²SCAN as single points on VASP's structures and spins, with its own PAW files and its own energies of the elements. It then searched each for a lower electronic state, with the spin free and the atoms held. The structures, the band edges, any change in a larger supercell and any hydrogen-like estimate are taken from the first calculation, so those aren't checked.", "levels_above_valence_band": {"(0/−1)": {"VASP_eV": 1.13, "dft_eV": 1.12, "difference_as_percent_of_the_gap": -0.4}, "(−1/−2)": {"VASP_eV": 1.73, "dft_eV": 1.72, "difference_as_percent_of_the_gap": -0.6}}, "formation_energy_from_the_elements_in_mid_gap": {"VASP_eV": 3.17, "dft_eV": 3.2, "difference_as_percent": 0.7}, "search_by_charge": {"+1": "It found no state more than 0.05 eV lower.", "0": "It found no state more than 0.05 eV lower.", "−1": "It found no state more than 0.05 eV lower.", "−2": "It found no state more than 0.05 eV lower."}}, "g0w0": {"method": "Our DFT code ran G₀W₀ from r²SCAN, without spin–orbit coupling, on the host's own cell, with a k-mesh of 4×4×4, and on the defect's closed shells, with the supercell's 54 sites and one k-point. A closed shell's quasiparticle gives the level with the atoms held, and our own code corrects that for the cell's size, taking its charge as a point. VASP's energy of the relaxation that follows is added where an electron leaves, and subtracted where one arrives. A level that takes several electrons at once is the mean of its steps. These levels weren't converged in the cell's size or checked against measurements, and a d or f level can depend strongly on the functional from which G₀W₀ starts.", "host's_gap_eV": 2.67, "levels": {"(−1/−2)": {"r²SCAN's_level_as_percent_of_HSE06's_gap": 76, "G₀W₀'s_level_above_its_valence_band_eV": 1.81, "as_percent_of_its_gap": 68, "steps": [{"from_charge": -2, "to_charge": -1, "G₀W₀'s_level_with_the_atoms_held_eV": 1.79, "r²SCAN's_relaxation_energy_eV": 0.17, "change_in_a_larger_supercell_eV": -0.14}]}}}}, "HSE06": {"method": {"name": "HSE06 supercell at one k-point, with the atoms relaxed from where r²SCAN left them after a search in PBEsol, and from its own state with a further hole, and corrected for its size, with r²SCAN's changes of energy in a larger supercell of 128 atoms", "program": "Our DFT code, after the semilocal runs in VASP 6.6.1, with our own scripts for the search, the relaxations and the size correction", "known_error": "As it's run here, against 33 measured levels of 4d and 5d metals on a site (21 in Si or Ge), this method was 0.12 eV off on average, or 10% of the gap (32% at worst), and mostly too high, where guessing mid-gap is 26% off. Any that it didn't find in the gap (6) count as at its edge. That passed our mark. The tests of the method as it's run here weren't blind: the calculation, and our rules for which values count, were refined after results on those cases had been seen, though nothing was fitted to them."}, "values": {"host_band_gap_eV": 2.28, "stable_charges": [1, 0, -1, -2], "transition_levels": [{"charges": "+1/0", "above_valence_band_eV": 0.19, "below_conduction_band_eV": 2.09}, {"charges": "0/-1", "above_valence_band_eV": 0.99, "below_conduction_band_eV": 1.29}, {"charges": "-1/-2", "above_valence_band_eV": 1.6, "below_conduction_band_eV": 0.69}], "capture_of_a_carrier": {"charge_before": 0, "captures": "electron", "zero_phonon_line_eV": 1.29, "relaxation_energy_eV": 0.22, "mean_phonon_energy_meV": 40, "huang_rhys_factor": 5.6, "classical_barrier_to_nonradiative_capture_eV": 1.28, "emission_peak_if_radiative_eV": 1.07, "emission_width_at_300_K_eV": 0.28}}}, "DD-RSH-CAM": {"method": {"name": "DD-RSH-CAM supercell at one k-point, with the atoms relaxed from where r²SCAN left them after a search in PBEsol, and from its own state with a further hole, and corrected for its size, with r²SCAN's changes of energy in a larger supercell of 128 atoms", "program": "Our DFT code, after the semilocal runs in VASP 6.6.1, with our own scripts for the search, the relaxations and the size correction", "known_error": "As it's run here, against 31 measured levels of 4d and 5d metals on a site (21 in Si or Ge), this method was 0.17 eV off on average, or 13% of the gap (32% at worst), and mostly too high, where guessing mid-gap is 25% off. Any that it didn't find in the gap (6) count as at its edge. That passed our mark. It gave no value for 2 more. The tests of the method as it's run here weren't blind: the calculation, and our rules for which values count, were refined after results on those cases had been seen, though nothing was fitted to them."}, "values": {"host_band_gap_eV": 2.49, "stable_charges": [1, 0, -1, -2], "transition_levels": [{"charges": "+1/0", "above_valence_band_eV": 0.29, "below_conduction_band_eV": 2.2}, {"charges": "0/-1", "above_valence_band_eV": 1.12, "below_conduction_band_eV": 1.37}, {"charges": "-1/-2", "above_valence_band_eV": 1.7, "below_conduction_band_eV": 0.78}], "capture_of_a_carrier": {"charge_before": 0, "captures": "electron", "zero_phonon_line_eV": 1.37, "relaxation_energy_eV": 0.22, "mean_phonon_energy_meV": 41, "huang_rhys_factor": 5.4, "classical_barrier_to_nonradiative_capture_eV": 1.49, "emission_peak_if_radiative_eV": 1.15, "emission_width_at_300_K_eV": 0.28}}}}, "agreement": "The functionals r²SCAN, HSE06 and DD-RSH-CAM agree that this defect can turn positive (a donor level) or negative (an acceptor level), and that it is stable at a charge of +1, 0, −1 and −2. A level counts here however deep it is, and needn't dope the crystal. Further charges may be stable in r²SCAN. Of the levels that can be compared, (−1/−2) differs most: r²SCAN, HSE06 and DD-RSH-CAM put it 76%, 70% and 68% of the way up their gaps, and differ by 8% of the gap. Levels that aren't settled in r²SCAN are left out of this comparison, and may differ more. These results aren't independent: the hybrids start from r²SCAN's structures and spins, from each other's, or from their own with a further hole, and try no other charge, and r²SCAN takes HSE06's band edges.", "formation_energy_from_the_elements_in_mid_gap": {"about": "The guest comes from its element at 0 K, and any atom that it replaces returns to its own, so no compound limits their chemical potentials. The Fermi level is in the middle of HSE06's gap, and each method has its own lowest charge there. The elements have r²SCAN's structures and magnetic orders in each method, but for weak moments and moves worth under 0.05 eV, and any change that r²SCAN found in a larger supercell is added in each, unless the notes on HSE06 say otherwise. Unless it's noted otherwise, the r²SCAN and rev-vdW-DF2 values are VASP's, shifted by our DFT code's difference from it on single points in r²SCAN. The HSE06 value comes from the same code and supercells as its levels, with no dispersion forces. The rev-vdW-DF2 value comes from single points in VASP on r²SCAN's structures and spins, at each charge within 0.5 eV of the lowest in r²SCAN. HSE06's and rev-vdW-DF2's formation energies haven't been checked against measurements.", "r²SCAN": {"program": "VASP, shifted towards our DFT code", "charge": -1, "energy_eV": 3.2}, "HSE06": {"program": "our DFT code", "charge": -1, "energy_eV": 3.24, "by_charge_with_fermi_level_at_valence_band_top_eV": {"+1": 3.2, "0": 3.39, "−1": 4.38, "−2": 5.98}}, "rev-vdW-DF2": {"program": "VASP, shifted towards our DFT code", "charge": -1, "energy_eV": 3.06}, "agreement": {"on_the_sign": "they agree", "spread_eV": 0.18, "spread_as_percent_of_the_mean_size": 6}}, "explaining_quantities": {"about": "These are for the first supercell, and the charges that came out stable, except those whose energy is only an estimate. Each functional relaxes from the last one's structure, and stops once it's predicted to gain under 8 meV more (16 in r²SCAN, after its first step), so distances may be a few hundredths of an Å off its own minimum, or still the last one's. One k-point can split bonds that should be equal, by as much as 6% for a soft centre in a narrow gap, and so a splitting of that size doesn't show a real distortion. A guest's move off its site may be false too. Orbitals are Kohn–Sham ones at the supercell's one k-point, which misses the band edges, and count from that functional's own valence-band top with no correction for the cell's charge, so they aren't transition levels. The nearest atoms needn't all be bonded.", "host_band_edges_on_r²SCAN's_structure_with_the_mean_potentials_aligned": {"r²SCAN": {"valence_band_top_eV": 0.0, "conduction_band_bottom_eV": 1.93}, "HSE06": {"valence_band_top_eV": -0.3, "conduction_band_bottom_eV": 1.98}}, "host_static_permittivity_in_r²SCAN_principal_values": [9.5, 9.5, 9.5], "r²SCAN": {"moments_and_shares": "within VASP's atomic spheres", "nearest_atoms_of_the_replaced_atom_Å": {"P": [2.37, 2.37, 2.37, 2.37]}, "by_charge": {"+1": {"is_settled": false, "nearest_atoms_Å": {"P": [2.39, 2.41, 2.47, 2.47]}, "guest_off_its_site_Å": 0.13, "largest_move_of_a_host_atom_Å": 0.13, "the_cell's_moment_μB": 1, "moment_on_the_guest_μB": 0.18, "highest_filled_orbital": {"eV": 0.13, "percent_on_the_guest": 30}, "lowest_empty_orbital": {"eV": 0.34, "percent_on_the_guest": 24}}, "0": {"is_settled": false, "nearest_atoms_Å": {"P": [2.4, 2.41, 2.5, 2.5]}, "guest_off_its_site_Å": 0.17, "largest_move_of_a_host_atom_Å": 0.15, "the_cell's_moment_μB": 2, "moment_on_the_guest_μB": 0.32, "highest_filled_orbital": {"eV": 0.28, "percent_on_the_guest": 24}, "lowest_empty_orbital": {"eV": 0.74, "percent_on_the_guest": 36}}, "-1": {"nearest_atoms_Å": {"P": [2.42, 2.42, 2.46, 2.46]}, "guest_off_its_site_Å": 0.09, "largest_move_of_a_host_atom_Å": 0.1, "the_cell's_moment_μB": 1, "moment_on_the_guest_μB": 0.18, "highest_filled_orbital": {"eV": 0.69, "percent_on_the_guest": 37}, "lowest_empty_orbital": {"eV": 1.1, "percent_on_the_guest": 37}}, "-2": {"nearest_atoms_Å": {"P": [2.41, 2.42, 2.46, 2.46]}, "guest_off_its_site_Å": 0.08, "largest_move_of_a_host_atom_Å": 0.08, "the_cell's_moment_μB": 0, "highest_filled_orbital": {"eV": 1.11, "percent_on_the_guest": 39}, "lowest_empty_orbital": {"eV": 2.61, "percent_on_the_guest": 3}}}}, "HSE06": {"moments_and_shares": "Hirshfeld's and Voronoi's, in our DFT code", "nearest_atoms_of_the_replaced_atom_Å": {"P": [2.37, 2.37, 2.37, 2.37]}, "by_charge": {"+1": {"nearest_atoms_Å": {"P": [2.39, 2.41, 2.47, 2.47]}, "guest_off_its_site_Å": 0.14, "largest_move_of_a_host_atom_Å": 0.14, "the_cell's_moment_μB": 1, "moment_on_the_guest_μB": 0.24, "highest_filled_orbital": {"eV": 0.06, "percent_on_the_guest": 17}, "lowest_empty_orbital": {"eV": 0.65, "percent_on_the_guest": 16}}, "0": {"no_atom_moved_in_this_functional": true, "nearest_atoms_Å": {"P": [2.4, 2.41, 2.5, 2.5]}, "guest_off_its_site_Å": 0.17, "largest_move_of_a_host_atom_Å": 0.15, "the_cell's_moment_μB": 2, "moment_on_the_guest_μB": 0.44, "highest_filled_orbital": {"eV": 0.21, "percent_on_the_guest": 12}, "lowest_empty_orbital": {"eV": 1.14, "percent_on_the_guest": 22}}, "-1": {"nearest_atoms_Å": {"P": [2.41, 2.42, 2.44, 2.44]}, "guest_off_its_site_Å": 0.09, "largest_move_of_a_host_atom_Å": 0.09, "the_cell's_moment_μB": 1, "moment_on_the_guest_μB": 0.24, "highest_filled_orbital": {"eV": 0.59, "percent_on_the_guest": 21}, "lowest_empty_orbital": {"eV": 1.49, "percent_on_the_guest": 23}}, "-2": {"nearest_atoms_Å": {"P": [2.39, 2.4, 2.44, 2.44]}, "guest_off_its_site_Å": 0.09, "largest_move_of_a_host_atom_Å": 0.08, "the_cell's_moment_μB": 0, "highest_filled_orbital": {"eV": 1.01, "percent_on_the_guest": 22}, "lowest_empty_orbital": {"eV": 2.99, "percent_on_the_guest": 0}}}}, "DD-RSH-CAM": {"moments_and_shares": "Hirshfeld's and Voronoi's, in our DFT code", "nearest_atoms_of_the_replaced_atom_Å": {"P": [2.37, 2.37, 2.37, 2.37]}, "by_charge": {"+1": {"nearest_atoms_Å": {"P": [2.4, 2.42, 2.48, 2.48]}, "guest_off_its_site_Å": 0.13, "largest_move_of_a_host_atom_Å": 0.15, "the_cell's_moment_μB": 1, "moment_on_the_guest_μB": 0.23, "highest_filled_orbital": {"eV": 0.06, "percent_on_the_guest": 16}, "lowest_empty_orbital": {"eV": 0.88, "percent_on_the_guest": 14}}, "0": {"no_atom_moved_in_this_functional": true, "nearest_atoms_Å": {"P": [2.4, 2.41, 2.5, 2.5]}, "guest_off_its_site_Å": 0.17, "largest_move_of_a_host_atom_Å": 0.15, "the_cell's_moment_μB": 2, "moment_on_the_guest_μB": 0.42, "highest_filled_orbital": {"eV": 0.18, "percent_on_the_guest": 11}, "lowest_empty_orbital": {"eV": 1.39, "percent_on_the_guest": 20}}, "-1": {"nearest_atoms_Å": {"P": [2.42, 2.43, 2.45, 2.45]}, "guest_off_its_site_Å": 0.08, "largest_move_of_a_host_atom_Å": 0.1, "the_cell's_moment_μB": 1, "moment_on_the_guest_μB": 0.23, "highest_filled_orbital": {"eV": 0.6, "percent_on_the_guest": 19}, "lowest_empty_orbital": {"eV": 1.73, "percent_on_the_guest": 21}}, "-2": {"nearest_atoms_Å": {"P": [2.4, 2.41, 2.46, 2.46]}, "guest_off_its_site_Å": 0.09, "largest_move_of_a_host_atom_Å": 0.09, "the_cell's_moment_μB": 0, "highest_filled_orbital": {"eV": 0.98, "percent_on_the_guest": 20}, "lowest_empty_orbital": {"eV": 3.19, "percent_on_the_guest": 0}}}}}, "structure": {"host": {"relaxed_in": "r²SCAN", "relaxed_by": "our DFT code", "cell": {"a": 5.478}, "sites": [["Al", "4a", 0, 0, 0], ["P", "4c", 0.25, 0.25, 0.25]], "starting_structure": "a measured one from the Crystallography Open Database"}, "defect_in_r²SCAN": {"supercell_vectors_Å": [[-8.218, 0.0, 8.218], [0.0, 8.218, 8.218], [-8.218, 8.218, 0.0]], "the_16_nearest_atoms_from_the_guest_by_charge_Å": {"+1, not settled": [["P", -1.44, 1.24, -1.46], ["P", 1.47, 1.21, 1.47], ["P", -1.34, -1.54, 1.39], ["P", 1.38, -1.53, -1.36], ["Al", -2.73, 2.62, -0.01], ["Al", 2.76, 2.61, 0.02], ["Al", 0.0, 2.63, -2.75], ["Al", 0.02, 2.62, 2.76], ["Al", -2.71, -0.06, 2.74], ["Al", 2.74, -0.06, -2.72], ["Al", -2.76, -0.14, -2.78], ["Al", -2.73, -2.86, -0.03], ["Al", -0.03, -2.86, -2.74], ["Al", 2.8, -0.15, 2.8], ["Al", 2.76, -2.86, 0.05], ["Al", 0.06, -2.87, 2.77]], "0, not settled": [["P", -1.46, 1.2, -1.47], ["P", 1.48, 1.19, 1.48], ["P", -1.37, -1.54, 1.41], ["P", 1.4, -1.54, -1.38], ["Al", -2.74, 2.56, -0.02], ["Al", -0.02, 2.56, -2.75], ["Al", 2.76, 2.55, 0.02], ["Al", 0.03, 2.55, 2.76], ["Al", -2.73, -0.13, 2.75], ["Al", 2.75, -0.13, -2.74], ["Al", -2.77, -0.18, -2.78], ["Al", 2.8, -0.19, 2.79], ["Al", -2.73, -2.88, -0.01], ["Al", -0.01, -2.89, -2.73], ["Al", 2.75, -2.89, 0.03], ["Al", 0.03, -2.89, 2.76]], "-1": [["P", -1.42, 1.33, -1.43], ["P", 1.43, 1.33, 1.43], ["P", -1.35, -1.53, 1.37], ["P", 1.36, -1.52, -1.37], ["Al", -2.72, 2.66, -0.04], ["Al", -0.03, 2.66, -2.73], ["Al", 2.74, 2.66, 0.04], ["Al", 0.04, 2.66, 2.74], ["Al", -2.7, -0.09, 2.71], ["Al", 2.71, -0.09, -2.71], ["Al", -2.73, -0.06, -2.74], ["Al", 2.74, -0.06, 2.74], ["Al", -2.72, -2.83, 0.0], ["Al", 2.73, -2.83, 0.0], ["Al", 0.0, -2.83, -2.73], ["Al", 0.01, -2.83, 2.74]], "-2": [["P", -1.42, 1.34, -1.42], ["P", 1.42, 1.33, 1.43], ["P", 1.4, -1.47, -1.39], ["P", -1.38, -1.47, 1.4], ["Al", -0.03, 2.64, -2.72], ["Al", -2.72, 2.64, -0.03], ["Al", 0.05, 2.64, 2.74], ["Al", 2.73, 2.64, 0.05], ["Al", -2.72, -0.04, -2.72], ["Al", -2.71, -0.12, 2.73], ["Al", 2.73, -0.12, -2.71], ["Al", 2.73, -0.04, 2.73], ["Al", 0.05, -2.8, -2.71], ["Al", -2.71, -2.8, 0.05], ["Al", 2.72, -2.8, -0.03], ["Al", -0.03, -2.8, 2.73]]}}}, "notes": {"on all the methods": ["Charges from +2 to −2 were calculated, in a supercell of 54 atoms whose images lie 11.6 Å apart. There, at one mean-value k-point, away from Γ, VASP relaxed 32 defect structures with PBEsol, and then, with r²SCAN, the best at each charge that the defect held. A relaxation stops, often at its first step in the second functional, once it is predicted to gain under 4 meV more in the first or 8 meV in the second (16 after its first step), and that gain is counted. One that runs out of steps may have up to 50 meV left. The size correction (after Kumagai and Oba) uses a static permittivity of 9.5. Of the structures in PBEsol, 16 began from random distortions, at charges of +1, 0, −1 and −2. Where PBEsol left other forms near the best there, the lowest few were relaxed in r²SCAN too. That stage found no clearly lower state that is counted.", "An electron that might trap itself beside it wasn't sought.", "Only the nearest neighbours are listed, so longer bonds may be left out.", "Every value leaves out spin–orbit coupling, which in r²SCAN narrows the host's gap by 0.02 eV (1%). It is strong in the 5d shell of Au, so any level or spin that involves that shell is less sure.", "The host was relaxed with its symmetry kept. On a coarser k-mesh that both codes took, VASP's gap with the supercell's PAW files differs from our DFT code's in HSE06 by +0.004 eV (+0.2%), and in DD-RSH-CAM by +0.014 eV (+0.6%).", "DD-RSH-CAM's share of exact exchange comes from the electronic permittivity in r²SCAN, and wasn't made self-consistent. Fitted to the screening in the random-phase approximation on r²SCAN's bands, its inverse range is 1.23 Å⁻¹.", "The search can still miss a lower structure. In 91 settled defects of a random sample, twelve further random starting structures at each charge that they held lowered the least energy at some Fermi level by over 0.1 eV in 11, in r²SCAN's first supercell. The median of those falls was 0.4 eV (17% of the gap), and the largest 1.9 eV. Counting unstable charges too, 27 of 424 states fell by over 0.1 eV. This record's values include no such further random structures.", "To scale any error here, 0.1 eV is 4.4% of this crystal's gap in HSE06. The tests and other runs of ours that the methods' notes cite mostly used earlier builds of the programs."], "on r²SCAN": ["Aligned by the mean electrostatic potential, HSE06's valence-band top lies 0.30 eV below r²SCAN's, and its conduction-band bottom 0.05 eV above r²SCAN's, whose gap is 1.93 eV with the supercell's settings. Unless it is said below, a deep level stays put while those edges move, so its depth changes by that edge's shift.", "With r²SCAN, VASP also relaxed the states that are stable or nearly so in a larger supercell, of 128 atoms whose images lie 15.5 Å apart, and corrected them likewise. That changed their energies by +0.19 eV at +1, +0.12 eV at 0, +0.09 eV at −1 and −0.06 eV at −2. The results include those changes, while the structures and the relaxation that follows a capture are the first cell's. Any other charge takes the change of the nearest one that was repeated. Counting from the valence-band top, the first cell alone gave (+1/0) at 0.45 eV; (0/−1) at 1.16 eV; (−1/−2) at 1.88 eV. Not all of that is settled. A still larger cell might move (−1/−2) and the formation energy by up to as much again, either way.", "Where one more hole or electron leaves the structure and the other spins much as they were, the number of such carriers that are taken to move with their band edge grows by at most one, and beyond the stable charges it doesn't fall. ", "It isn't clear whether one of its orbitals shifts with a band edge from r²SCAN to HSE06, which leaves its donor level (between 1.90 and 2.20 eV below the conduction-band bottom) unsettled.", "At a charge of 0, with two unpaired electrons and 66% of the atoms' spin on one Au and two P, it has 4 P at 2.40 to 2.50 Å, where Al had 4 P at 2.37 Å. At a charge of −1, with one unpaired electron and 76% of the atoms' spin on one Au and two P, it has 4 P at 2.42 to 2.46 Å, where Al had 4 P at 2.37 Å. At a charge of +1, with one unpaired electron and 73% of the atoms' spin on one Au and three P, it has 4 P at 2.39 to 2.47 Å, where Al had 4 P at 2.37 Å. At a charge of −2, it has 4 P at 2.41 to 2.46 Å, where Al had 4 P at 2.37 Å.", "At a charge of 0 the defect can capture an electron from the conduction-band bottom, which frees 1.16 eV. The atoms then move, by 1.9 amu^½ Å in mass-weighted distance, and give 0.21 eV to phonons, so the emission peaks at 0.94 eV. Of that relaxation, 0.05 eV is the correction for the cell's size, mostly for the ions' polarisation beyond it. The motion and its forces are only those within the cell. By the forces that set off that motion, the phonons' mean energy is 40 meV, and so the Huang–Rhys factor is 5.3. That makes the band 0.22 eV wide at half its height in the cold, and 0.27 eV at 300 K. The two states' parabolas cross 1.0 eV up, which is the classical barrier to capture without light. Any error in HSE06's gap passes into these energies. Stiff modes rule the phonons' mean energy, so the Huang–Rhys factor is a lower bound. This isn't the light of a transition within Au's own d or f shells, which wasn't calculated. In our tests of an earlier version of this method in GaN, emission peaks were 0.15 to 0.9 eV too low, or 4 to 26% of its gap.", "Where Au has a partly filled d or f shell, its levels are less sure, since r²SCAN misplaces such a shell. The spin isn't settled, since in the first supercell, with no unpaired electrons the charge of 0 lies only about 0.11 eV higher than with two.", "These numbers aren't settled, and are only for information. With the Fermi level at the valence-band top, the formation energy came out at 1.91 eV at a charge of +2 and 1.65 eV at +1. Counted from the valence-band top, the runs put the level (+1/0) at 0.38 eV.", "The chemical potentials rest on energies at 0 K in r²SCAN, by our DFT code, of the elements, the host and any competing phases, each relaxed within its symmetry and searched for lower magnetic states in small cells. Those phases were picked from lists of known and predicted crystals by earlier calculations and learned potentials' estimates, so one may have been missed. Unmeasured cells that seem to be only the host with a little of the guest weren't counted.", "The formation energy depends only on the difference between the two chemical potentials, and other pairs may give the same.", "The potentials depend on a compound of which our lists have no measured structure. If it isn't really so stable, the defect would usually cost less."], "on HSE06": ["Our DFT code then relaxed the perfect cell and eight of the defect's structures in HSE06, on the same lattice. The perfect cell's atoms hardly moved. The valence-band top is the perfect cell's highest level, moved by HSE06's step from its k-point to the true top, and the gap of 2.3 eV is HSE06's by our DFT code.", "At each structure's end our DFT code searched for a lower electronic state, with the net spin free. The atoms were held in that search, so it can miss a state that is lower only once they have moved. For the states that count it found none more than 0.03 eV lower.", "At a charge of +1 the defect was also relaxed from this hybrid's state at a charge of 0, with a further hole put on another P nearby, which gave no clearly lower state with that hole trapped.", "With r²SCAN, VASP also relaxed the states that are stable or nearly so in a larger supercell, of 128 atoms whose images lie 15.5 Å apart, and corrected them likewise. That changed their energies by +0.19 eV at +1, +0.12 eV at 0, +0.09 eV at −1 and −0.06 eV at −2. HSE06 wasn't run in that cell, and its energies at those charges are given the same changes. A still larger cell might move a level by up to as much again, either way. Any other charge takes the change of the nearest one that was repeated.", "As the Fermi level rises through the gap, the defect's charge goes from +1 to 0, then −1, then −2. (+1/0) lies 0.19 eV above the valence-band top and 2.09 eV below the conduction-band bottom. (0/−1) lies 0.99 eV above the valence-band top and 1.29 eV below the conduction-band bottom. (−1/−2) lies 1.60 eV above the valence-band top and 0.69 eV below the conduction-band bottom.", "Counting from the valence-band top, the study from r²SCAN's energies, in the same gap, has (+1/0) at 0.38 eV; (0/−1) at 1.13 eV; (−1/−2) at 1.73 eV. Not all of that study's levels are settled.", "At a charge of 0, with two unpaired electrons and 56% of the atoms' spin on one Au and two P, it has 4 P at 2.40 to 2.50 Å, where Al had 4 P at 2.37 Å. At a charge of +1, with one unpaired electron and 63% of the atoms' spin on one Au and three P, it has 4 P at 2.39 to 2.47 Å, where Al had 4 P at 2.37 Å. At a charge of −1, with one unpaired electron and 67% of the atoms' spin on one Au and two P, it has 4 P at 2.41 to 2.44 Å, where Al had 4 P at 2.37 Å. At a charge of −2, it has 4 P at 2.39 to 2.44 Å, where Al had 4 P at 2.37 Å.", "The defect's own relaxation in HSE06 gained 0.01 eV at +2, 0.01 eV at +1, 0.00 eV at 0, 0.00 eV at −1 and 0.00 eV at −2.", "At a charge of 0 the defect can capture an electron from the conduction-band bottom, which frees 1.29 eV. The atoms then move, by 1.9 amu^½ Å in mass-weighted distance, and give 0.22 eV to phonons, so the emission peaks at 1.07 eV. Of that relaxation, 0.06 eV is the correction for the cell's size, mostly for the ions' polarisation beyond it. The motion and its forces are only those within the cell. By the forces that set off that motion, the phonons' mean energy is 40 meV, and so the Huang–Rhys factor is 5.6. That makes the band 0.22 eV wide at half its height in the cold, and 0.28 eV at 300 K. The two states' parabolas cross 1.3 eV up, which is the classical barrier to capture without light. Any error in HSE06's gap passes into these energies. Stiff modes rule the phonons' mean energy, so the Huang–Rhys factor is a lower bound. This isn't the light of a transition within Au's own d or f shells, which wasn't calculated. This hybrid's light, as it's calculated here, wasn't checked against measurement.", "Where Au has a partly filled d or f shell, its levels are less sure, since its starting structures and spins come from semilocal functionals, and a hybrid too can misplace such a shell.", "The search can miss holes that are trapped on separate anions, and the hybrid was given a further start for them only where its notes say so, on one choice of atoms. So a state with several holes may lie lower than any here, by some tenths of an eV or more, which would move or add levels on the valence band's side.", "A further hole began with its spin parallel to the others. "], "on DD-RSH-CAM": ["Our DFT code then relaxed the perfect cell and eight of the defect's structures in DD-RSH-CAM, on the same lattice. The perfect cell's atoms hardly moved. The valence-band top is the perfect cell's highest level, moved by DD-RSH-CAM's step from its k-point to the true top, and the gap of 2.5 eV is DD-RSH-CAM's by our DFT code. DD-RSH-CAM's share of exact exchange falls from 100% at short range to 14% at long range, which is the inverse of the crystal's electronic permittivity, and is half way between at 0.4 Å.", "At each structure's end our DFT code searched for a lower electronic state, with the net spin free. The atoms were held in that search, so it can miss a state that is lower only once they have moved. For the states that count it found none more than 0.03 eV lower.", "At a charge of +1 the defect was also relaxed from this hybrid's state at a charge of 0, with a further hole put on another P nearby, which gave no clearly lower state with that hole trapped.", "With r²SCAN, VASP also relaxed the states that are stable or nearly so in a larger supercell, of 128 atoms whose images lie 15.5 Å apart, and corrected them likewise. That changed their energies by +0.19 eV at +1, +0.12 eV at 0, +0.09 eV at −1 and −0.06 eV at −2. DD-RSH-CAM wasn't run in that cell, and its energies at those charges are given the same changes. A still larger cell might move a level by up to as much again, either way. Any other charge takes the change of the nearest one that was repeated.", "As the Fermi level rises through the gap, the defect's charge goes from +1 to 0, then −1, then −2. (+1/0) lies 0.29 eV above the valence-band top and 2.20 eV below the conduction-band bottom. (0/−1) lies 1.12 eV above the valence-band top and 1.37 eV below the conduction-band bottom. (−1/−2) lies 1.70 eV above the valence-band top and 0.78 eV below the conduction-band bottom.", "Counting from the valence-band top, the study from r²SCAN's energies, in HSE06's gap of 2.3 eV, has (+1/0) at 0.38 eV; (0/−1) at 1.13 eV; (−1/−2) at 1.73 eV. That puts (+1/0) 1.90 eV, (0/−1) 1.16 eV and (−1/−2) 0.55 eV below HSE06's conduction-band bottom. Not all of that study's levels are settled.", "At a charge of 0, with two unpaired electrons and 65% of the atoms' spin on one Au and three P, it has 4 P at 2.40 to 2.50 Å, where Al had 4 P at 2.37 Å. At a charge of +1, with one unpaired electron and 63% of the atoms' spin on one Au and three P, it has 4 P at 2.40 to 2.48 Å, where Al had 4 P at 2.37 Å. At a charge of −1, with one unpaired electron and 68% of the atoms' spin on one Au and two P, it has 4 P at 2.42 to 2.45 Å, where Al had 4 P at 2.37 Å. At a charge of −2, it has 4 P at 2.40 to 2.46 Å, where Al had 4 P at 2.37 Å.", "The defect's own relaxation in DD-RSH-CAM gained 0.01 eV at +2, 0.01 eV at +1, 0.00 eV at 0, 0.00 eV at −1 and 0.00 eV at −2.", "At a charge of 0 the defect can capture an electron from the conduction-band bottom, which frees 1.37 eV. The atoms then move, by 2.0 amu^½ Å in mass-weighted distance, and give 0.22 eV to phonons, so the emission peaks at 1.15 eV. Of that relaxation, 0.05 eV is the correction for the cell's size, mostly for the ions' polarisation beyond it. The motion and its forces are only those within the cell. By the forces that set off that motion, the phonons' mean energy is 41 meV, and so the Huang–Rhys factor is 5.4. That makes the band 0.22 eV wide at half its height in the cold, and 0.28 eV at 300 K. The two states' parabolas cross 1.5 eV up, which is the classical barrier to capture without light. Any error in DD-RSH-CAM's gap passes into these energies. Stiff modes rule the phonons' mean energy, so the Huang–Rhys factor is a lower bound. This isn't the light of a transition within Au's own d or f shells, which wasn't calculated. This hybrid's light, as it's calculated here, wasn't checked against measurement.", "Where Au has a partly filled d or f shell, its levels are less sure, since its starting structures and spins come from semilocal functionals, and a hybrid too can misplace such a shell.", "The search can miss holes that are trapped on separate anions, and the hybrid was given a further start for them only where its notes say so, on one choice of atoms. So a state with several holes may lie lower than any here, by some tenths of an eV or more, which would move or add levels on the valence band's side.", "A further hole began with its spin parallel to the others. "]}, "run_times": ["HSE06 single point, with a search for lower states, in our DFT code, 2 runs (54 atoms): 293 to 373 s each on 8 vCPUs (Intel Xeon).", "HSE06 relaxation, with a search for lower states, in our DFT code, 9 runs (54 atoms): 53 to 856 s each on 8 vCPUs (AMD EPYC, Intel Xeon).", "HSE06 band edges of the host in our DFT code (2 atoms): 23 s on 16 vCPUs (Intel Xeon).", "DD-RSH-CAM single point, with a search for lower states, in our DFT code, 2 runs (54 atoms): 224 to 457 s each on 8 vCPUs (Intel Xeon).", "DD-RSH-CAM relaxation, with a search for lower states, in our DFT code, 9 runs (54 atoms): 147 to 1,218 s each on 8 vCPUs (AMD EPYC, Intel Xeon).", "DD-RSH-CAM band edges of the host in our DFT code (2 atoms): 28 s on 16 vCPUs (Intel Xeon).", "HSE06 single point of a reference in our DFT code, 2 runs (1 atoms): 9 s each on 8 vCPUs (AMD EPYC).", "r²SCAN single point, with a search for lower states, in our DFT code, 5 runs (54 atoms): 24 to 213 s each on 8 vCPUs (AMD EPYC, Intel Xeon).", "r²SCAN single point of a reference in our DFT code, 2 runs (1 atoms): 3 s each on 8 vCPUs (AMD EPYC).", "G₀W₀ of the host in our DFT code (2 atoms): 11 s on 16 vCPUs (AMD EPYC).", "G₀W₀ of a doped supercell in our DFT code (54 atoms): 34 s on 16 vCPUs (Intel Xeon)."]}